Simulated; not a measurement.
{"formula": "Rh4CuAl3", "space_group": "Pmmm", "property": "electric field gradients and quadrupole couplings", "method": {"name": "r²SCAN", "program": "dft", "known_error": "In our tests on 74 crystals, 83 quadrupole couplings of various elements lay typically 10% from the measured ones, and within 25% four times in five, though small ones can be far off."}, "notes": ["The gradients are for atoms at rest. Vzz is the tensor's principal value of largest size. A coupling is the size of eQVzz/h, for the isotope's tabulated quadrupole moment Q (Stone, IAEA, INDC(NDS)-0833, 2021). A site's number counts its element's sites in the structure's order."], "caution": "Some of these results are doubtful; see the notes after them.", "structure": {"cell": {"a": 2.971, "b": 4.191, "c": 8.386}, "sites": [["Rh", "1a", 0, 0, 0], ["Rh", "1c", 0, 0, 0.5], ["Rh", "2r", 0, 0.5, 0.2548], ["Cu", "1f", 0.5, 0.5, 0], ["Al", "1h", 0.5, 0.5, 0.5], ["Al", "2s", 0.5, 0, 0.2445]], "relaxed_in": "r²SCAN", "starting_structure": "a calculated one from the Alexandria database"}, "values": {"sites": {"Rh1": {"Vzz_1e21_V_per_m2": 3.61, "asymmetry": 0.12}, "Rh2": {"Vzz_1e21_V_per_m2": 1.96, "asymmetry": 0.1}, "Rh3": {"Vzz_1e21_V_per_m2": 2.32, "asymmetry": 0.5}, "Cu": {"Vzz_1e21_V_per_m2": 1.05, "asymmetry": 0.2, "Vzz_axis": "along b", "isotope": "63Cu", "quadrupole_coupling_size_MHz": 5.6, "highest_NQR_line_MHz": 2.82}, "Al1": {"Vzz_1e21_V_per_m2": 0.56, "asymmetry": 0.9, "isotope": "27Al", "quadrupole_coupling_size_MHz": 1.99, "highest_NQR_line_MHz": 0.535}, "Al2": {"Vzz_1e21_V_per_m2": 0.12, "asymmetry": 0.52, "isotope": "27Al", "quadrupole_coupling_size_MHz": 0.427, "highest_NQR_line_MHz": 0.122}}}, "ground_state": {"method": "r²SCAN", "program": "dft", "energy_above_hull_meV_per_atom": 15, "magnetic_order": "none"}, "notes_on_the_results": {"notes": ["By Löwdin's projections, Cu's d orbitals hold 9.69 electrons, and dxy + dx²−y² − (dxz + dyz)/2 − dz² is +0.04, with z along the axis of Vzz. These counts move charge from anions to cations, so they compare only between sites with like neighbours, and to about 0.03 electron. A positive imbalance makes Vzz more positive, but uneven p orbitals, which aren't counted, often outweigh it.", "At Rh1, Rh2, Rh3, Al1 and Al2, a coarser mesh of k-points may change the gradient by up to a quarter, or by 0.04 × 10²¹ V/m² where it is small.", "Where the asymmetry is near 1, Vzz's sign and axis say little.", "The remaining notes are on the crystal's structure and ground state.", "The crystal lies 15 meV per atom above another structure of this formula, one built by analogy with a form of Sc₃Rh₄Cu, in space group R-3m."]}, "run_times": {"this_property": ["r²SCAN single point with electric field gradients, 2 runs (8 atoms): 12 s (1,760 k-points) and 21 s (3,640 k-points) on 16 vCPUs (AMD EPYC).", "r²SCAN single point (8 atoms, 840 k-points): 25 s on 4 vCPUs (AMD EPYC).", "Together these used 10 vCPU-minutes."]}}